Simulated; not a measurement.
{"formula": "Sc2RhGe2", "space_group": "C2/m", "property": "orbital make-up of the electronic states", "method": {"name": "r²SCAN, with Löwdin's projections of the states", "program": "our DFT code", "known_error": "In our tests on 61 crystals, our DFT code and VASP agreed within 0.05 eV on a centre and 1 point on a share nine times in ten, but another choice of orbitals often changes a share by 10 to 60% of itself, and typically moves a centre by 0.1 eV, or by 0.3 for an early metal's d and 0.7 for a metal's p."}, "notes": ["Our DFT code projects the states on free atoms' orbitals, made orthogonal by Löwdin's method, and our own script averages over energy, so counts and shares are approximate.", "A shell's centre is the mean energy of the middle 80% of its filled states, over all its element's atoms, and its marks are the means around their 10% and 90% points. Its count includes its share of the bonds, so a formally empty shell has one too.", "Energies are from the Fermi level, and states are counted down to −12 eV, or −17 for Sc 3d, Ge 4s and Ge 4p. A shell may have gaps between its marks, so its centre is a mean and needn't be a level. Weight in a distant band can pull a mark far out, and the centre too.", "Densities of states are of both spins, and are converged to about 5%, except beside narrow peaks and in dips. Those at the Fermi level are averaged over about 0.1 eV, so beside a steep edge they take in its tail.", "The rest of the states lies in shells that aren't named, such as most elements' outer s, or in no orbital, as between the atoms. Most metals' empty p shells aren't projected on, so their neighbours' counts and shares take in part of that weight.", "The d shell of Sc is wide enough to take in part of the neighbours' states, so its weight in the filled states and at the Fermi level can be too high."], "caution": "The crystal's structure or ground state is in some doubt; see the notes after the results.", "values": {"filled_shells": {"Sc 3d": {"electrons_per_atom": 1.8, "centre_eV": -2.04, "lower_mark_eV": -6.2, "upper_mark_eV": -0.3}, "Rh 4d": {"electrons_per_atom": 8.4, "centre_eV": -2.9, "lower_mark_eV": -4.7, "upper_mark_eV": -1.2}, "Ge 4s": {"electrons_per_atom": 1.4, "centre_eV": -9.18, "lower_mark_eV": -10.9, "upper_mark_eV": -5.0}, "Ge 4p": {"electrons_per_atom": 3.1, "centre_eV": -3.24, "lower_mark_eV": -6.0, "upper_mark_eV": -1.0}}, "states_at_the_fermi_level_per_eV_per_atom": 0.41, "mean_states_per_eV_per_atom_in_ranges_from_the_fermi_level": {"−1.5 to 0 eV": 0.56, "−0.3 to 0 eV": 0.5, "0 to 0.3 eV": 0.47, "0 to 1.5 eV": 0.57}, "shares_at_the_fermi_level_percent": {"Sc 3d": 55, "Rh 4d": 20, "Ge 4p": 18, "Ge 4s": 1, "the rest": 5}, "states_at_the_fermi_level_per_eV_per_atom_of_its_element": {"Sc 3d": 0.57, "Rh 4d": 0.42, "Ge 4s": 0.011, "Ge 4p": 0.19}}, "structure": {"cell": {"a": 10.203, "b": 4.088, "c": 9.667, "beta": 117.38}, "sites": [["Sc", "4i", 0.0052, 0, 0.3302], ["Sc", "4i", 0.179, 0, 0.1101], ["Rh", "4i", 0.2814, 0, 0.64], ["Ge", "4i", 0.3612, 0, 0.4269], ["Ge", "4i", 0.4715, 0, 0.1182]], "relaxed_in": "r²SCAN", "starting_structure": "a calculated one from the Alexandria database"}, "ground_state": {"method": "r²SCAN", "program": "our DFT code", "energy_above_hull_meV_per_atom": 24, "magnetic_order": "none"}, "notes_on_the_results": {"notes": ["Within 1.5 eV of the Fermi level the density of states, per eV and atom and averaged over about 0.1 eV, is highest (0.76) at +0.45 eV. Within 1.5 eV of the Fermi level it is lowest (0.35) at −0.70 eV.", "The remaining notes are on the crystal's structure and ground state.", "Another structure of this formula, one from OQMD in space group P4/mbm, lies 13 meV per atom below the crystal."]}, "run_times": {"this_property": ["Our DFT code, r²SCAN single point with density of states (10 atoms, 10×10×10 k-mesh, 18×18×18 k-mesh for the density of states): 1.9 min on 16 vCPUs (Intel Xeon)."]}}